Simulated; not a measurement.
{"formula": "YOsB4", "space_group": "Pbam", "property": "Mössbauer parameters", "of": {"nucleus": "189Os"}, "method": {"name": "r²SCAN", "program": "dft", "known_error": "These runs use's own PAW data, which differ from the ground state's."}, "notes": ["The parameters are for atoms at rest. Velocities are for the γ ray of 36.2 keV. The coupling is eQVzz, for the ground level's tabulated quadrupole moment Q of +860 mb (Stone, IAEA, INDC(NDS)-0833, 2021).", "The isomer shift is against a source of ¹⁸⁹Ir, from the density at the nucleus by a straight line that is fitted to the measured shifts of 5 sites. So few sites, none of them in an alloy, make the known error itself unsure, and three of them are complex ions, which we calculated in salts of our own choice. We haven't compared this nucleus's calculated couplings with measured ones.", "Spin–orbit coupling is left out, which can move the gradients at and beside Os. In our tests it moved some heavy elements' by next to nothing, and Bi's in Bi₂Se₃ by over half."], "values": {"sites": {"Os": {"isomer_shift_mm_per_s": 0.12, "quadrupole_coupling_mm_per_s": 5.04, "Vzz_1e21_V_per_m2": 7.08, "asymmetry": 0.52, "Vzz_axis": "along c"}}}, "structure": {"cell": {"a": 5.957, "b": 11.527, "c": 3.566}, "sites": [["Y", "4g", 0.1281, 0.1501, 0], ["Os", "4g", 0.1407, 0.4066, 0], ["B", "4h", 0.025, 0.691, 0.5], ["B", "4h", 0.1121, 0.5466, 0.5], ["B", "4h", 0.137, 0.97, 0.5], ["B", "4h", 0.2116, 0.8146, 0.5]], "relaxed_in": "r²SCAN", "starting_structure": "a calculated one from the Materials Project"}, "ground_state": {"method": "r²SCAN", "program": "dft", "energy_above_hull_meV_per_atom": 0, "magnetic_order": "none"}, "notes_on_the_results": {"notes": ["By Löwdin's projections in the DFT code, Os's d orbitals hold 6.79 electrons, and dxy + dx²−y² − (dxz + dyz)/2 − dz² is +0.27, with z along the axis of Vzz. These counts move charge from anions to cations, so they compare only between sites with like neighbours, and to about 0.03 electron. A positive imbalance makes Vzz more positive, but uneven p orbitals, which aren't counted, often outweigh it."]}, "run_times": {"this_property": ["r²SCAN single point with electric field gradients (24 atoms, 728 k-points): 2.8 min on 4 vCPUs (Intel Xeon).", "r²SCAN single point with electric field gradients on a coarser k-mesh as a check (24 atoms, 360 k-points): 68 s on 4 vCPUs (Intel Xeon).", "r²SCAN single point (24 atoms, 360 k-points): 18 s on 16 vCPUs (AMD EPYC).", "Together these used 21 vCPU-minutes."]}}